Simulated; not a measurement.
{"formula": "Pd8Se2S", "space_group": "C2/m", "property": "band gap", "method": {"name": "HSE06, without phonons or spin–orbit coupling", "program": "dft", "known_error": "In our tests HSE06 closed several narrow gaps, of up to 0.3 eV, and an optical one of 0.75 eV. A zero can also be false where the real crystal has a lower symmetry."}, "notes": ["The calculation keeps the crystal's symmetry, so it could miss a gap that needs orbitals or charges to order, or atoms to pair."], "structure": {"cell": {"a": 14.191, "b": 4.177, "c": 6.378, "beta": 113.49}, "sites": [["Pd", "4i", 0.0824, 0, 0.4278], ["Pd", "4i", 0.1749, 0, 0.974], ["Pd", "4i", 0.3035, 0, 0.6925], ["Pd", "4i", 0.4641, 0, 0.1692], ["Se", "4i", 0.3321, 0, 0.335], ["S", "2a", 0, 0, 0]], "relaxed_in": "r²SCAN", "starting_structure": "a calculated one from the Alexandria database"}, "values": {"band_gap_eV": 0.0}, "ground_state": {"method": "r²SCAN", "program": "dft", "energy_above_hull_meV_per_atom": 114, "band_gap_eV": 0.0, "magnetic_order": "none"}, "run_times": {"this_property": ["HSE06 single point with band energies (11 atoms, 135 k-points, bands at 13 k-points): 95 s on 16 vCPUs (Intel Xeon).", "HSE06 single point (11 atoms, 135 k-points): 31 s on 16 vCPUs (AMD EPYC).", "Together these used 34 vCPU-minutes."]}}